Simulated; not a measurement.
{"reaction": "[VO(C₂HO₄)(OH)(H₂O)₂]⁺ + C₂H₂O₄ ⇌ [VO(C₂HO₄)(C₂H₂O₄)(OH)(H₂O)₂]⁺", "what": "Exchange of hydroxide, oxide or water for C₂H₂O₄, to give V(V) with 2 × oxalate, at a net charge of +1", "ligand": {"name": "oxalate", "as_a_neutral_molecule": "C₂H₂O₄", "SMILES_without_its_movable_protons,_and_with_its_donors_numbered": "[O-:1]C(=[O:2])C([O-:3])=[O:4]"}, "about": "An equilibrium in water at 25 °C and infinite dilution, of the sort that decides what wet etches, cleans and polishes dissolve and keep in solution. A complex here has one central atom, and is given in its lowest form found, with whatever number of bound waters that has. Ions and ligands are crossed to fill series, so many of these species would really precipitate, polymerise or react further, or form too slowly to be seen, and none of that is considered.", "series": ["Exchange of hydroxide, oxide or water for C₂H₂O₄, to give M(V) with 2 × oxalate, at a net charge of +1", "Exchange of hydroxide, oxide or water for L, with a charge of 0, to give V(V) with 2 × L, at a net charge of +1", "Exchange of hydroxide, oxide or water for C₂H₂O₄, to give V(V) with n × oxalate, at a net charge of +1", "Exchange of hydroxide, oxide or water for C₂H₂O₄, to give V(V) with 2 × oxalate, at a net charge of q"], "method": {"solvent": "There are two models of the water, both inside a continuum. The fuller one gives each solute 12 explicit outer waters, beyond any that are bound to its centre. The other has no outer waters. The continuum has no hydrogen bonds, and hydrates small or highly charged ions too weakly, so without outer waters a reaction that neutralises charge is often too favourable by many powers of ten.", "structures": "The learned potential OrbMol-v2, with a cheap continuum and corrections from DFT, searched the number of bound waters, the donors, the protons' places, the shape and the conformation. The lowest forms were then relaxed in B3LYP-D4 by PySCF, in C-PCM water with SMD's radii, with def2-SVP on H to F, def2-TZVP on heavier atoms (less the main groups' f functions), and diffuse functions on N, chalcogens and halogens. They were ranked by their free energy in ωB97M-V, the main method, less 8 kJ/mol for each bound water, which is our estimate of its gain from outer waters. The lowest was given outer waters, as were any close second and any likely form with one or two more bound waters, which may last only among outer ones. The lowest of those was then taken, by that method and the potential's vibrations, or by DFT's own where those were in doubt. It's used in every method. The model with no outer waters uses the form from which that cluster was begun, which needn't be its own lowest. Except under its clusters, a species is described below as it is with no outer waters.", "outer_waters": "The learned potential searched about 250 arrangements of the outer waters on that form, and B3LYP-D4 relaxed the whole of the likeliest cluster in which the solute keeps its protons and ligands. Its vibrations are from one-sided differences of DFT's forces, less the potential's estimate of their anharmonic error. A solute X has the chemical potential of X(H₂O)₁₂, less that of (H₂O)₁₂ at a twelfth of the liquid's concentration. One minimum so stands for the liquid's many arrangements. Bound waters may come off as it relaxes, which leaves more than 12 outer ones, and those further ones are subtracted at water's own chemical potential. The solute's conformation isn't searched again among the waters, so it may keep an inner hydrogen bond that they would really open. A free ligand, or an ion with only water's ligands, usually has the mean of two or three independent searches. Any CCSD(T) value with outer waters is ωB97M-V's, plus what CCSD(T) changes in the reaction without them, in which each proton is for this counted as H₃O⁺ less H₂O. There is none if a species has another form among the waters.", "free_energies": "All methods share the terms for nuclear motion: a rigid rotor with B3LYP-D4's unscaled harmonic vibrations, from differences of its forces, with Grimme's free-rotor entropy for modes under about 100 cm⁻¹. Small imaginary wavenumbers, which waters' nearly free turns often give, count as real. The terms include the spin's multiplicity and the symmetry number, which for a complex and its clusters is that of its donors on the nearest ideal polyhedron, halved if it's chiral and its ligand isn't. A linear complex has the whole molecule's, if that is larger. Other forms, conformers and orbital degeneracy aren't counted. Solutes are at 1 mol/L, and water is the pure liquid.", "stand_ins": "So it searched again, with a closed-shell element standing in for the centre, for the outer waters of [VO(C₂HO₄)(OH)(H₂O)₂]⁺, and for the outer waters of [VO(C₂HO₄)(C₂H₂O₄)(OH)(H₂O)₂]⁺. DFT relaxed both results with the real element, and the second was taken if it was clearly lower or a new form.", "energies": "Final energies are single points by PySCF, in the def2-TZVPD basis with density fitting, in SMD's continuum of water at 25 °C, with SMD18's radii for Br and I and at least 2 Å for each metal. Elements past Kr have def2's scalar-relativistic core potentials, and there is no other relativity, no spin–orbit coupling and no counterpoise correction. The second continuum is C-PCM, with 1.2 times the van der Waals radii (1.32 Å for H, and at least 2.4 Å for metals) and no surface tensions. The values in a vacuum are on the same structures. There most ions with two or more negative charges don't bind their last electrons, which only the basis holds in.", "water": "With outer waters, a water molecule's chemical potential is the step from (H₂O)₁₂ to (H₂O)₁₃, by the means of about 16 searches of each. Without them, it's that of one molecule in the continuum, at 55.34 mol/L.", "properties": "Charges, spins and Wiberg's bond orders are of ωB97M-V's orbitals in SMD, in intrinsic atomic orbitals that are built on the free atoms' Hartree–Fock orbitals. The frontier levels are that calculation's too, where the lowest empty one is often a diffuse state, and the dipole is about the centre of mass.", "tests": "Of 464 species that were searched again with twice the starts, 13 came out over 14 kJ/mol lower with outer waters, which is 2.5 powers of ten in a constant, and 13 as much higher. The largest fall was 25 kJ/mol. Of 925 searches of outer waters on ions that had several, 1 ended over 25 kJ/mol above their middle one, or the lower of two. Such a stray is left out, but wouldn't be noticed in a complex with a ligand, which nearly always has only one. In 189 reactions with no outer waters, ωB97M-V/def2-QZVPPD was 2.9 kJ/mol from the main method on average (4.2% of their free energies' mean size). In 189 reactions with no outer waters, ωB97M-V by Psi4 was 0.9 kJ/mol from the main method on average (1.3% of their free energies' mean size).", "runs": "The runs below include those on rival forms, whose warnings needn't apply to the forms that are used."}, "doubts": ["Some of these results are doubtful; see the notes after them."], "results": [{"model": "with 12 outer waters", "equation": "[VO(C₂HO₄)(OH)(H₂O)₂]⁺ + C₂H₂O₄ ⇌ [VO(C₂HO₄)(C₂H₂O₄)(OH)(H₂O)₂]⁺", "known_error": "We found too few measured constants of this sort to check it. As a rough guide, this is the check of our binding constants. Against 553 binding constants that were measured, or follow from measured constants, ωB97M-V's values with 12 outer waters were 2.5 powers of ten off on average (50% of their mean size), with a mean error of +1.8.", "scatter": "Independent searches of one solute's outer waters scatter by about 6 kJ/mol, which here is a standard deviation of about 1.5 in the value.", "log₁₀ K of exchange": {"ωB97M-V": -2.0, "PBE0-D3(BJ)": -2.1, "r²SCAN-D4": -3.3}, "agreement": "The 3 methods agree in sign, and span 1.3, or 65% of ωB97M-V's value. They share the structures and the model of the water, whose errors aren't in that spread."}, {"model": "with no outer waters", "equation": "[VO(C₂HO₄)(OH)(H₂O)₂]⁺ + C₂H₂O₄ ⇌ [VO(C₂HO₄)(C₂H₂O₄)(OH)(H₂O)₂]⁺", "known_error": "We found too few measured constants of this sort to check it. As a rough guide, this is the check of our binding constants. Against 553 binding constants that were measured, or follow from measured constants, ωB97M-V's values with no outer waters were 9.3 powers of ten off on average (185% of their mean size), with a mean error of +9.3.", "log₁₀ K of exchange": {"ωB97M-V": -3.7, "PBE0-D3(BJ)": -4.3, "r²SCAN-D4": -4.2, "LC-ωPBE-D3(BJ)": -4.3}, "agreement": "The 4 methods agree in sign, and span 0.6, or 16% of ωB97M-V's value. They share the structures and the model of the water, whose errors aren't in that spread.", "in_another_continuum": {"ωB97M-V in C-PCM": -4.1}}], "free_energy's_parts_kJ_per_mol": {"ωB97M-V energy in a vacuum": -94.7, "ωB97M-V SMD solvation": 65.4, "B3LYP-D4 nuclear motion, with spin and symmetry": 50.2, "total with no outer waters": 20.9, "ωB97M-V change to the model with outer waters": -9.6, "total with 12 outer waters": 11.3}, "species": [{"species": "[VO(C₂HO₄)(OH)(H₂O)₂]⁺", "spin": "singlet", "coordination_number": 6, "shape": "distorted octahedral", "opposite_each_other": ["H₂O and O", "H₂O and carboxyl O of C₂HO₄", "OH and carboxyl O of C₂HO₄"], "bonds_to_the_centre": [{"donor": "carboxyl O of C₂HO₄", "B3LYP-D4_lengths_Å": [1.924, 2.126], "ωB97M-V_bond_orders": [0.56, 0.3]}, {"donor": "O", "B3LYP-D4_lengths_Å": [1.561], "ωB97M-V_bond_orders": [2.2]}, {"donor": "OH", "B3LYP-D4_lengths_Å": [1.749], "ωB97M-V_bond_orders": [1.15]}, {"donor": "H₂O", "B3LYP-D4_lengths_Å": [2.012, 2.284], "ωB97M-V_bond_orders": [0.4, 0.16]}], "ωB97M-V_charges_e": {"V": 1.5, "C₂HO₄": -0.37, "OH": -0.19, "H₂O, on average": 0.19, "O": -0.32}, "the_ligands'_movable_protons_are_on": {"carboxyl O": 1}, "most_positive_proton": {"on": "O", "ωB97M-V_charge_e": 0.462, "B3LYP-D4_bond_length_Å": 0.974}, "ωB97M-V_levels_eV": {"highest filled": -11.283, "lowest empty": -1.642}, "ωB97M-V_dipole_D": 14.11, "ωB97M-V_SMD_solvation_energy_kJ_per_mol": -373.6, "B3LYP-D4_zero_point_energy_kJ_per_mol": 281.0, "symmetry_number": 0.5, "searched": {"relaxations by the learned potential": 660, "constitutions ranked by DFT": 91, "forms that DFT began to relax": 17}, "other_forms": [{"form": "[VO₂(C₂H₂O₄)(H₂O)₃]⁺", "spin": "singlet", "shape": "octahedral", "donors": {"carboxyl O of C₂H₂O₄": 1, "H₂O": 3, "O": 2}, "the_ligands'_movable_protons_are_on": {"carboxyl O": 2}, "free_energy_above_it_with_no_outer_waters_kJ_per_mol": {"ωB97M-V": 5.5, "PBE0-D3(BJ)": 6.0, "r²SCAN-D4": 11.3, "LC-ωPBE-D3(BJ)": 4.8}}, {"form": "[VO(C₂HO₄)(OH)(H₂O)₃]⁺", "spin": "singlet", "shape": "octahedral", "donors": {"carboxyl O of C₂HO₄": 1, "H₂O": 3, "OH": 1, "O": 1}, "the_ligands'_movable_protons_are_on": {"carboxyl O": 1}, "free_energy_above_it_with_no_outer_waters_kJ_per_mol": {"ωB97M-V": 17.3, "PBE0-D3(BJ)": 18.7, "r²SCAN-D4": 18.0, "LC-ωPBE-D3(BJ)": 20.6}}], "forms_compared_with_outer_waters": {"about": "Each is from its own search, and as DFT left it. Their free energies are by ωB97M-V and the learned potential's vibrations, and are unsure by about 10 kJ/mol. ", "forms": [{"form": "[VO(C₂HO₄)(OH)(H₂O)₂]⁺", "spin": "singlet", "shape": "octahedral", "donors": {"carboxyl O of C₂HO₄": 2, "OH": 1, "H₂O": 2, "O": 1}, "the_ligands'_movable_protons_are_on": {"carboxyl O": 1}, "free_energy_kJ_per_mol": 0}, {"form": "[VO₂(C₂H₂O₄)(H₂O)₃]⁺", "spin": "singlet", "shape": "octahedral", "donors": {"carboxyl O of C₂H₂O₄": 1, "H₂O": 3, "O": 2}, "the_ligands'_movable_protons_are_on": {"carboxyl O": 2}, "free_energy_kJ_per_mol": 1}]}, "its_clusters_with_outer_waters": [{"hydrogen_bonds_given_to_the_outer_waters": 6, "hydrogen_bonds_taken_from_them": 4, "ωB97M-V_charge_on_them_e": 0.64, "B3LYP-D4_bonds_to_the_centre_Å": {"carboxyl O of C₂HO₄": [1.958, 2.077], "O": [1.587], "OH": [1.719], "H₂O": [1.997, 2.249]}, "ωB97M-V_chemical_potential_less_that_with_no_outer_waters_kJ_per_mol": -53.4}]}, {"species": "C₂H₂O₄", "spin": "singlet", "the_ligands'_movable_protons_are_on": {"carboxyl O": 2}, "most_positive_proton": {"on": "O", "ωB97M-V_charge_e": 0.444, "B3LYP-D4_bond_length_Å": 0.978}, "ωB97M-V_most_negative_donor's_charge_e": -0.55, "ωB97M-V_levels_eV": {"highest filled": -10.83, "lowest empty": 0.26}, "ωB97M-V_dipole_D": 4.28, "ωB97M-V_SMD_solvation_energy_kJ_per_mol": -45.9, "B3LYP-D4_zero_point_energy_kJ_per_mol": 126.8, "symmetry_number": 1, "searched": {"relaxations by the learned potential": 176, "constitutions ranked by DFT": 1, "forms that DFT began to relax": 4}, "its_clusters_with_outer_waters": [{"hydrogen_bonds_given_to_the_outer_waters": 2, "hydrogen_bonds_taken_from_them": 3, "ωB97M-V_charge_on_them_e": 0.19, "ωB97M-V_chemical_potential_less_that_with_no_outer_waters_kJ_per_mol": -1.9}, {"hydrogen_bonds_given_to_the_outer_waters": 2, "hydrogen_bonds_taken_from_them": 2, "ωB97M-V_charge_on_them_e": 0.16, "ωB97M-V_chemical_potential_less_that_with_no_outer_waters_kJ_per_mol": -6.9}, {"hydrogen_bonds_given_to_the_outer_waters": 2, "hydrogen_bonds_taken_from_them": 4, "ωB97M-V_charge_on_them_e": 0.23, "ωB97M-V_chemical_potential_less_that_with_no_outer_waters_kJ_per_mol": -8.8}]}, {"species": "[VO(C₂HO₄)(C₂H₂O₄)(OH)(H₂O)₂]⁺", "spin": "singlet", "coordination_number": 6, "shape": "distorted octahedral", "opposite_each_other": ["H₂O and OH", "H₂O and carboxyl O of C₂HO₄", "O and carboxyl O of C₂H₂O₄"], "bonds_to_the_centre": [{"donor": "carboxyl O of C₂HO₄", "B3LYP-D4_lengths_Å": [1.871], "ωB97M-V_bond_orders": [0.63]}, {"donor": "carboxyl O of C₂H₂O₄", "B3LYP-D4_lengths_Å": [2.411], "ωB97M-V_bond_orders": [0.11]}, {"donor": "O", "B3LYP-D4_lengths_Å": [1.552], "ωB97M-V_bond_orders": [2.24]}, {"donor": "OH", "B3LYP-D4_lengths_Å": [1.753], "ωB97M-V_bond_orders": [1.13]}, {"donor": "H₂O", "B3LYP-D4_lengths_Å": [2.066, 2.079], "ωB97M-V_bond_orders": [0.34, 0.33]}], "ωB97M-V_charges_e": {"V": 1.5, "C₂HO₄": -0.52, "C₂H₂O₄": 0.16, "OH": -0.2, "O": -0.31, "H₂O, on average": 0.19}, "the_ligands'_movable_protons_are_on": {"carboxyl O": 3}, "most_positive_proton": {"on": "O", "ωB97M-V_charge_e": 0.453, "B3LYP-D4_bond_length_Å": 0.974}, "ωB97M-V_levels_eV": {"highest filled": -11.055, "lowest empty": -1.697}, "ωB97M-V_dipole_D": 14.11, "ωB97M-V_SMD_solvation_energy_kJ_per_mol": -354.1, "B3LYP-D4_zero_point_energy_kJ_per_mol": 411.8, "symmetry_number": 0.5, "searched": {"relaxations by the learned potential": 308, "constitutions ranked by DFT": 32, "forms that DFT began to relax": 9}, "other_forms": [{"form": "[VO(C₂HO₄)(C₂H₂O₄)(OH)(H₂O)]⁺", "spin": "singlet", "shape": "octahedral", "donors": {"carboxyl O of C₂HO₄": 2, "carboxyl O of C₂H₂O₄": 1, "H₂O": 1, "O": 1, "OH": 1}, "the_ligands'_movable_protons_are_on": {"carboxyl O": 3}, "free_energy_above_it_with_no_outer_waters_kJ_per_mol": {"ωB97M-V": 2.1, "PBE0-D3(BJ)": -0.6, "r²SCAN-D4": 1.3, "LC-ωPBE-D3(BJ)": -1.4}}], "B3LYP-D4_harmonic_wavenumbers_cm⁻¹": "17 28 35 54 57 64 75 88 114 118 132 154 173 198 209 225 234 272 288 293 323 349 378 393 407 426 453 459 474 486 539 556 574 620 628 662 676 687 690 706 725 774 830 844 849 879 955 1102 1173 1190 1200 1269 1340 1396 1467 1574 1624 1741 1768 1785 1789 3280 3655 3662 3678 3708 3716 3764 3786", "B3LYP-D4_atoms_Å": "V 0.000 0.000 0.000; O -4.092 1.437 -3.035; C -3.293 1.600 -2.142; O -3.284 2.608 -1.288; C -2.148 0.582 -1.892; O -1.387 0.894 -0.881; O -2.051 -0.397 -2.602; O -3.656 -0.349 0.866; C -3.658 0.717 1.447; O -4.685 1.519 1.571; C -2.384 1.249 2.139; O -1.286 0.804 1.875; O -2.627 2.179 3.025; O 0.978 1.387 0.440; O 0.763 -0.682 -1.167; O -1.340 -1.560 0.302; O 0.876 -1.029 1.563; H -4.029 3.214 -1.473; H -5.471 1.151 1.117; H -1.796 2.484 3.446; H 1.835 1.543 0.000; H -2.247 -1.238 0.555; H -1.447 -2.144 -0.468; H 1.171 -0.489 2.317; H 0.338 -1.757 1.922", "its_clusters_with_outer_waters": [{"hydrogen_bonds_given_to_the_outer_waters": 7, "hydrogen_bonds_taken_from_them": 5, "ωB97M-V_charge_on_them_e": 0.7, "B3LYP-D4_bonds_to_the_centre_Å": {"carboxyl O of C₂HO₄": [1.926], "carboxyl O of C₂H₂O₄": [2.381], "O": [1.559], "OH": [1.748], "H₂O": [2.005, 2.034]}, "ωB97M-V_chemical_potential_less_that_with_no_outer_waters_kJ_per_mol": -68.9}], "the_first_cluster's_B3LYP-D4_atoms_Å": "V 0.000 0.000 0.000; O -3.837 0.967 -3.428; C -3.077 1.407 -2.574; O -3.269 2.448 -1.827; C -1.742 0.668 -2.290; O -1.234 0.944 -1.138; O -1.295 -0.113 -3.118; O -3.866 -0.629 0.006; C -4.040 0.406 0.635; O -5.145 1.075 0.718; C -2.852 1.009 1.418; O -1.811 0.374 1.500; O -3.044 2.182 1.936; O 0.643 1.483 0.665; O 1.093 -0.512 -0.987; O -1.268 -1.574 -0.225; O 0.643 -0.983 1.625; H -4.187 2.941 -1.981; H -5.927 0.674 0.124; H -2.158 2.497 2.349; H 1.640 1.685 0.503; H -2.223 -1.350 -0.120; H -1.151 -2.254 -0.968; H 0.408 -0.583 2.525; H 0.570 -1.996 1.643; O -0.961 -3.352 -2.082; H -1.557 -3.117 -2.838; H -1.259 -4.222 -1.774; O 0.700 -3.568 1.487; H 1.565 -3.608 1.001; H 0.862 -4.009 2.335; O -2.497 -2.401 -4.142; H -3.452 -2.443 -3.981; H -2.244 -1.481 -3.920; O -5.941 3.834 0.645; H -5.386 4.498 1.083; H -5.542 2.975 0.880; O -6.558 1.382 -3.090; H -7.106 1.209 -3.870; H -5.628 1.190 -3.352; O 0.087 0.165 3.910; H 0.866 0.232 4.484; H -0.154 1.091 3.691; O 3.163 1.770 0.296; H 3.436 0.888 0.653; H 3.561 2.427 0.889; O 3.031 -3.324 0.095; H 3.750 -3.947 0.279; H 3.332 -2.464 0.464; O -5.450 3.687 -2.043; H -5.703 3.803 -1.092; H -6.072 3.022 -2.411; O -7.044 0.261 -0.689; H -7.069 -0.706 -0.770; H -6.908 0.608 -1.611; O -0.660 2.697 2.799; H -0.356 3.586 3.043; H -0.135 2.425 2.009; O 3.451 -0.793 1.261; H 3.950 -0.869 2.089; H 2.505 -0.824 1.526"}], "notes_on_the_results": {"doubts": ["[VO(C₂HO₄)(OH)(H₂O)₂]⁺: Other clusters with outer waters were dropped as DFT relaxed them (in 2 attempts, a hydroxide or hydronium ion split off), so any that lasted may be untypical.", "[VO(C₂HO₄)(C₂H₂O₄)(OH)(H₂O)₂]⁺: Other clusters with outer waters were dropped as DFT relaxed them (in 1 attempt, a hydroxide or hydronium ion split off), so any that lasted may be untypical."]}, "run_times": ["a search by a learned potential (OrbMol-v2, with a cheap continuum), with single points by B3LYP-D4 in C-PCM water in PySCF (20 atoms): 401 s on 16 vCPUs (AMD EPYC).", "relaxation of the likeliest forms by B3LYP-D4 in C-PCM water, in PySCF, 3 runs (20 to 23 atoms): 359 to 711 s each on 8 vCPUs (AMD EPYC, Intel Xeon).", "a search by a learned potential (OrbMol-v2, with a cheap continuum), with single points and forces by B3LYP-D4 in C-PCM water in PySCF, 3 runs (20 to 28 atoms): 479 to 1,114 s each on 16 vCPUs (AMD EPYC, Intel Xeon).", "a search by a learned potential (OrbMol-v2, with a cheap continuum), with single points by B3LYP-D4 in C-PCM water in PySCF, 2 runs (3 to 8 atoms): 18 to 63 s each on 8 vCPUs (AMD EPYC).", "relaxation of the likeliest forms by B3LYP-D4 in C-PCM water, in PySCF, 2 runs (3 to 8 atoms): 17 to 76 s each on 4 vCPUs (AMD EPYC).", "vibrations by B3LYP-D4 in C-PCM water, in PySCF, 2 runs (3 to 8 atoms): 5 to 92 s each on 4 vCPUs (AMD EPYC).", "def2-TZVPD single points in PySCF, in four functionals in SMD water, and in ωB97M-V also in C-PCM and a vacuum, 14 runs (3 to 20 atoms): 11 to 1,594 s each on 4 vCPUs (AMD EPYC, Intel Xeon).", "vibrations by B3LYP-D4 in C-PCM water, in PySCF, 5 runs (17 to 25 atoms): 333 to 1,059 s each on 16 vCPUs (AMD EPYC, Intel Xeon).", "a search for forms with more bound waters by a learned potential (OrbMol-v2, with a cheap continuum), with single points by B3LYP-D4 in C-PCM water in PySCF, 2 runs (23 to 28 atoms): 87 to 155 s each on 8 vCPUs (AMD EPYC, Intel Xeon).", "a search of outer waters by a learned potential (OrbMol-v2, with a cheap continuum), 6 runs (44 to 61 atoms): 692 to 1,426 s each on 32 vCPUs (AMD EPYC).", "relaxation with outer waters by B3LYP-D4 in C-PCM water, in PySCF, 7 runs (44 to 56 atoms): 292 to 2,876 s each on 16 vCPUs (AMD EPYC, Intel Xeon).", "a search of outer waters by a learned potential (OrbMol-v2, with a cheap continuum), with a closed-shell stand-in for the centre, 3 runs (53 to 61 atoms): 860 to 1,959 s each on 32 vCPUs (AMD EPYC, Intel Xeon).", "def2-TZVPD single points in PySCF, in three functionals in SMD water, 3 runs (53 to 61 atoms): 1,195 to 2,242 s each on 32 vCPUs (AMD EPYC).", "vibrations with outer waters by B3LYP-D4 in C-PCM water, in PySCF, 9 runs (44 to 61 atoms): 1,257 to 4,073 s each on 32 vCPUs (AMD EPYC, Intel Xeon).", "def2-TZVPD single points in PySCF, in three functionals in SMD water, 3 runs (44 atoms): 649 to 722 s each on 16 vCPUs (AMD EPYC, Intel Xeon).", "relaxation of the likeliest forms by B3LYP-D4 in C-PCM water, in PySCF (28 atoms): 1,707 s on 16 vCPUs (Intel Xeon).", "def2-TZVPD single points in PySCF, in four functionals in SMD water, and in ωB97M-V also in C-PCM and a vacuum, 4 runs (22 to 25 atoms): 1,083 to 1,457 s each on 8 vCPUs (AMD EPYC, Intel Xeon).", "relaxation with outer waters by B3LYP-D4 in C-PCM water, in PySCF, 2 runs (61 atoms): 1,383 to 2,136 s each on 32 vCPUs (AMD EPYC, Intel Xeon)."]}